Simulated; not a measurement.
{"material": "amorphous Ga₂O₃ on GaAs", "family": "amorphous insulators on silicon, germanium and other cubic channels", "design": {"channel": "GaAs", "host": "Ga", "guest": null, "share": 0.5, "nitrogen": 0}, "what": "one periodic stack of amorphous Ga₂O₃ and GaAs(001), with two interfaces", "formula": "Ga110As40O105", "method": "A stack is periodic, with two abrupt interfaces on GaAs(001), and has no native oxide, interlayer, hydrogen or fixed charge. Both of the channel's faces end in Ga. The insulator has just enough extra anions to take the electrons of the faces' cut bonds. The insulator was melted and quenched between the faces by the learned potential PET-MAD, with every mass set to 25 u, under restraints that keep the channel whole, its back bonds free of anions, the anions apart and the film unpolarised. Then r²SCAN relaxed it for up to about eight steps at one k-point, with the channel's inner planes held, and lined up the two sides by the potentials at their atoms. The insulator's edges are medians over 6 cells of the glass alone, which PET-MAD quenched and r²SCAN relaxed. They are from PBE0 with 1/ε∞ of exact exchange, in one snapshot of PET-MAD's zero-point and 300 K vibrations. The channel's edges are HSE06's at r²SCAN's lattice, with the valence edge raised as spin–orbit coupling raises r²SCAN's. The code is our DFT code, but for the channel's lattice and spin–orbit shift and the glass's ε∞, which are VASP's.", "check_against_measurements": {"summary": "This method failed its check, against internal photoemission from one group on 12 channels and photoemission from seven groups on silicon. Between channels, a change in the insulator's conduction edge over the channel's valence edge was 0.68 eV off (root mean square), where 0.5 was allowed and predicting no change gives 0.70. A change of insulator was 0.69 eV off for electrons, against 0.64, and 0.87 for holes, against 0.92. Without silica, both were about twice as far off as predicting no change. Against internal photoemission, the conduction edges of insulators other than silica lay 0.5 eV too low on silicon, on average, and 0.5 eV too high on germanium. Barriers for holes were 0.7 eV too high on average, and Al₂O₃'s and HfO₂'s on silicon 0.9 to 2.3 eV too high. Nine of the alloy channels weren't compared, SiGe among them. The channel's gap, which the barrier for electrons subtracts, is unchecked, as are the density, the permittivity and the bonds.", "properties": {}}, "caveats": ["The potential feels no long-range field, and it sets where the ions near the interface end up, and so the interface's dipole. Melting eight pairs again in r²SCAN moved their mean barriers by up to 0.7 eV, and the standard errors leave that out.", "A stack has a gap if r²SCAN gives it over 0.3 eV at its one k-point. The others are averaged in, and the mean is unsound if they are the majority.", "By our own rule, a cell is partly crystallised if its cations' strongest Bragg peak is over half a perfect crystal's. Glassy ones have 0.15 to 0.4 of it, and some lie between.", "The hybrid's gaps of these glasses can miss those of real films by about 2 eV either way. Silica's is 9.9 eV against a measured 8.9 (Afanas'ev and Stesmans, 2000)."], "this_stack": {"electron_barrier_ev": 0.189, "hole_barrier_ev": 3.265, "r2scan_gap_at_one_k_point_ev": 1.356}, "mean_of_all_stacks": {"electron_barrier_ev": 0.021, "hole_barrier_ev": 3.433, "percent_with_a_gap": 100.0}, "partly_crystallised": false, "strongest_bragg_peak_of_the_cations": 0.191, "mean_atom_of_the_channel_faces": {"bonds_to_insulator_anions": 2.0, "bonds_to_insulator_cations": 0.125, "bonds_along_the_face": 0.0, "share_with_under_four_bonds": 0.0}, "largest_force_left_ev_angstrom": 0.1, "quench_ps": 15.0, "structure_from_learned_potential": {"lattice_angstrom": [[11.336, 0.0, 0.0], [0.0, 11.336, 0.0], [0.0, 0.0, 32.315]], "sites_fractional": [["Ga", 0.9948, 0.9919, 0.4489], ["Ga", 0.2775, 0.2967, 0.4433], ["Ga", 0.0206, 0.5399, 0.439], ["Ga", 0.2282, 0.7331, 0.4327], ["Ga", 0.5331, 0.0384, 0.4382], ["Ga", 0.747, 0.2552, 0.4347], ["Ga", 0.4862, 0.4952, 0.4399], ["Ga", 0.7904, 0.7727, 0.4383], ["As", 0.1256, 0.3836, 0.3985], ["As", 0.3787, 0.1402, 0.3983], ["As", 0.1219, 0.8839, 0.3945], ["As", 0.3794, 0.6276, 0.3935], ["As", 0.6267, 0.3878, 0.3951], ["As", 0.8876, 0.1281, 0.3977], ["As", 0.6338, 0.8805, 0.3986], ["As", 0.8832, 0.6338, 0.3916], ["Ga", 0.0064, 0.2527, 0.3526], ["Ga", 0.2536, 0.0048, 0.3528], ["Ga", 0.0072, 0.7583, 0.3493], ["Ga", 0.2521, 0.5011, 0.3513], ["Ga", 0.5027, 0.2548, 0.3512], ["Ga", 0.7572, 0.0045, 0.3527], ["Ga", 0.5064, 0.7554, 0.3522], ["Ga", 0.7547, 0.5065, 0.3506], ["As", 0.125, 0.125, 0.307], ["As", 0.375, 0.375, 0.307], ["As", 0.125, 0.625, 0.307], ["As", 0.375, 0.875, 0.307], ["As", 0.625, 0.125, 0.307], ["As", 0.875, 0.375, 0.307], ["As", 0.625, 0.625, 0.307], ["As", 0.875, 0.875, 0.307], ["Ga", 0.0, 0.0, 0.2631], ["Ga", 0.25, 0.25, 0.2631], ["Ga", 0.0, 0.5, 0.2631], ["Ga", 0.25, 0.75, 0.2631], ["Ga", 0.5, 0.0, 0.2631], ["Ga", 0.75, 0.25, 0.2631], ["Ga", 0.5, 0.5, 0.2631], ["Ga", 0.75, 0.75, 0.2631], ["As", 0.125, 0.375, 0.2193], ["As", 0.375, 0.125, 0.2193], ["As", 0.125, 0.875, 0.2193], ["As", 0.375, 0.625, 0.2193], ["As", 0.625, 0.375, 0.2193], ["As", 0.875, 0.125, 0.2193], ["As", 0.625, 0.875, 0.2193], ["As", 0.875, 0.625, 0.2193], ["Ga", 0.0, 0.25, 0.1754], ["Ga", 0.25, 0.0, 0.1754], ["Ga", 0.0, 0.75, 0.1754], ["Ga", 0.25, 0.5, 0.1754], ["Ga", 0.5, 0.25, 0.1754], ["Ga", 0.75, 0.0, 0.1754], ["Ga", 0.5, 0.75, 0.1754], ["Ga", 0.75, 0.5, 0.1754], ["As", 0.125, 0.125, 0.1316], ["As", 0.375, 0.375, 0.1316], ["As", 0.125, 0.625, 0.1316], ["As", 0.375, 0.875, 0.1316], ["As", 0.625, 0.125, 0.1316], ["As", 0.875, 0.375, 0.1316], ["As", 0.625, 0.625, 0.1316], ["As", 0.875, 0.875, 0.1316], ["Ga", 0.9973, 0.0048, 0.0833], ["Ga", 0.2441, 0.2561, 0.0878], ["Ga", 0.9968, 0.5044, 0.0863], ["Ga", 0.2447, 0.7586, 0.0848], ["Ga", 0.4992, 0.9995, 0.0872], ["Ga", 0.7511, 0.2496, 0.0844], ["Ga", 0.5022, 0.4979, 0.0877], ["Ga", 0.7528, 0.7492, 0.088], ["As", 0.1298, 0.3909, 0.0418], ["As", 0.3619, 0.1217, 0.0456], ["As", 0.1242, 0.8866, 0.036], ["As", 0.3826, 0.6326, 0.0455], ["As", 0.6226, 0.3759, 0.0403], ["As", 0.867, 0.124, 0.0358], ["As", 0.6338, 0.8779, 0.0447], ["As", 0.8798, 0.6362, 0.0407], ["Ga", 0.0173, 0.2478, 0.0015], ["Ga", 0.2316, 0.0365, 0.9905], ["Ga", 0.9828, 0.7789, 0.9905], ["Ga", 0.2856, 0.5007, 0.9984], ["Ga", 0.464, 0.2598, 0.0037], ["Ga", 0.7529, 0.9638, 0.988], ["Ga", 0.5251, 0.741, 0.0023], ["Ga", 0.7309, 0.5336, 0.0007], ["Ga", 0.868, 0.6222, 0.5271], ["O", 0.0469, 0.7966, 0.6981], ["Ga", 0.2183, 0.971, 0.5832], ["O", 0.9849, 0.974, 0.8223], ["Ga", 0.1672, 0.3153, 0.7501], ["O", 0.0978, 0.0729, 0.5681], ["O", 0.7296, 0.1491, 0.6454], ["Ga", 0.4833, 0.9197, 0.6252], ["Ga", 0.606, 0.2534, 0.9272], ["O", 0.9643, 0.2082, 0.6275], ["O", 0.5592, 0.4555, 0.5766], ["O", 0.7778, 0.5047, 0.9447], ["Ga", 0.1652, 0.725, 0.7308], ["Ga", 0.4893, 0.9846, 0.9414], ["O", 0.1863, 0.5321, 0.8475], ["O", 0.5605, 0.7872, 0.7153], ["O", 0.3845, 0.3978, 0.468], ["Ga", 0.775, 0.2231, 0.869], ["Ga", 0.9656, 0.1627, 0.7281], ["Ga", 0.6158, 0.2929, 0.5804], ["Ga", 0.6575, 0.9082, 0.6951], ["O", 0.6474, 0.9871, 0.9473], ["O", 0.652, 0.0396, 0.7277], ["Ga", 0.7785, 0.461, 0.8257], ["Ga", 0.827, 0.0161, 0.8108], ["Ga", 0.7086, 0.0344, 0.6021], ["O", 0.9055, 0.4853, 0.562], ["O", 0.2555, 0.8522, 0.546], ["Ga", 0.6247, 0.5473, 0.9201], ["O", 0.9043, 0.8616, 0.4652], ["O", 0.3042, 0.0725, 0.5406], ["Ga", 0.0126, 0.4932, 0.7105], ["Ga", 0.1043, 0.7778, 0.9038], ["O", 0.4853, 0.654, 0.7937], ["Ga", 0.0532, 0.8342, 0.8043], ["O", 0.7055, 0.5632, 0.7764], ["Ga", 0.9968, 0.5077, 0.6103], ["O", 0.353, 0.3599, 0.9795], ["Ga", 0.753, 0.1261, 0.507], ["Ga", 0.2454, 0.5148, 0.5906], ["O", 0.9608, 0.0137, 0.7011], ["Ga", 0.5388, 0.3134, 0.8276], ["O", 0.8492, 0.1312, 0.7704], ["O", 0.8411, 0.27, 0.7098], ["O", 0.6528, 0.1356, 0.4593], ["O", 0.203, 0.0045, 0.6926], ["O", 0.1702, 0.886, 0.7668], ["O", 0.6538, 0.9134, 0.6389], ["Ga", 0.531, 0.6801, 0.6709], ["O", 0.2364, 0.2948, 0.8061], ["Ga", 0.6863, 0.5271, 0.6026], ["O", 0.2697, 0.792, 0.8945], ["Ga", 0.9963, 0.0319, 0.8769], ["Ga", 0.866, 0.9078, 0.5237], ["Ga", 0.3848, 0.4118, 0.9229], ["O", 0.6153, 0.627, 0.9746], ["Ga", 0.5513, 0.5375, 0.7589], ["Ga", 0.8613, 0.3803, 0.9251], ["O", 0.0482, 0.7405, 0.8519], ["O", 0.4667, 0.9129, 0.7893], ["Ga", 0.3271, 0.0877, 0.6698], ["O", 0.7076, 0.9542, 0.513], ["Ga", 0.8352, 0.2917, 0.6518], ["O", 0.7976, 0.2881, 0.4891], ["Ga", 0.8443, 0.653, 0.7705], ["O", 0.1177, 0.6196, 0.5898], ["O", 0.2464, 0.3353, 0.9016], ["Ga", 0.1177, 0.1455, 0.5167], ["O", 0.9132, 0.0595, 0.5021], ["O", 0.7679, 0.2451, 0.9301], ["Ga", 0.9123, 0.3726, 0.5184], ["Ga", 0.1659, 0.1589, 0.8264], ["O", 0.0476, 0.4202, 0.7591], ["O", 0.0729, 0.6833, 0.7755], ["O", 0.0, 0.2505, 0.5382], ["Ga", 0.4505, 0.4452, 0.5311], ["O", 0.7956, 0.8165, 0.6949], ["O", 0.4267, 0.3968, 0.8626], ["O", 0.9207, 0.6593, 0.6259], ["O", 0.518, 0.2584, 0.6275], ["O", 0.8801, 0.8186, 0.7769], ["O", 0.5857, 0.2648, 0.7191], ["O", 0.3217, 0.5603, 0.9439], ["O", 0.345, 0.1319, 0.7314], ["Ga", 0.0803, 0.9327, 0.6688], ["Ga", 0.3768, 0.3342, 0.624], ["O", 0.2307, 0.2496, 0.4961], ["Ga", 0.2191, 0.0326, 0.7495], ["Ga", 0.1079, 0.2798, 0.645], ["O", 0.6117, 0.2288, 0.8702], ["O", 0.4906, 0.1836, 0.7932], ["Ga", 0.9466, 0.1293, 0.5775], ["O", 0.665, 0.0177, 0.8149], ["Ga", 0.6209, 0.6611, 0.5175], ["Ga", 0.2711, 0.4021, 0.8468], ["O", 0.7246, 0.175, 0.5621], ["O", 0.6777, 0.6145, 0.6519], ["O", 0.7238, 0.6296, 0.5602], ["Ga", 0.445, 0.7783, 0.7579], ["O", 0.5487, 0.4066, 0.9342], ["O", 0.3386, 0.4876, 0.6403], ["Ga", 0.553, 0.9325, 0.528], ["O", 0.099, 0.9444, 0.9057], ["O", 0.9383, 0.7674, 0.5445], ["Ga", 0.5754, 0.6539, 0.8424], ["O", 0.0887, 0.2492, 0.7011], ["O", 0.4891, 0.4043, 0.7811], ["O", 0.754, 0.6922, 0.4868], ["O", 0.9023, 0.5635, 0.8144], ["O", 0.8765, 0.881, 0.9694], ["Ga", 0.346, 0.7273, 0.5273], ["O", 0.8898, 0.6043, 0.7176], ["O", 0.4466, 0.8159, 0.96], ["O", 0.0694, 0.1816, 0.8735], ["O", 0.502, 0.1702, 0.9571], ["O", 0.4556, 0.76, 0.6314], ["Ga", 0.0619, 0.5907, 0.8228], ["O", 0.1582, 0.5744, 0.6995], ["O", 0.9999, 0.3323, 0.9488], ["O", 0.3181, 0.7985, 0.4748], ["O", 0.3304, 0.3595, 0.5684], ["O", 0.2503, 0.0311, 0.839], ["O", 0.7128, 0.3191, 0.8029], ["Ga", 0.73, 0.2415, 0.7511], ["Ga", 0.8226, 0.6715, 0.6703], ["Ga", 0.0237, 0.7526, 0.5939], ["O", 0.1343, 0.6317, 0.4597], ["O", 0.2675, 0.2238, 0.6431], ["O", 0.325, 0.7117, 0.7273], ["O", 0.4852, 0.044, 0.6697], ["Ga", 0.5629, 0.9148, 0.8436], ["Ga", 0.3585, 0.2218, 0.5338], ["O", 0.3262, 0.9815, 0.6233], ["Ga", 0.3167, 0.5243, 0.6985], ["O", 0.5093, 0.7731, 0.5303], ["O", 0.8575, 0.9901, 0.5805], ["Ga", 0.2845, 0.9589, 0.8882], ["O", 0.551, 0.0014, 0.5787], ["O", 0.3396, 0.5758, 0.5462], ["O", 0.4849, 0.5522, 0.7056], ["O", 0.929, 0.5078, 0.4859], ["O", 0.1262, 0.4027, 0.6082], ["O", 0.4559, 0.9918, 0.4866], ["Ga", 0.4318, 0.2749, 0.7479], ["O", 0.4603, 0.9596, 0.8838], ["O", 0.0621, 0.7024, 0.9498], ["O", 0.7398, 0.3756, 0.615], ["O", 0.9499, 0.4319, 0.6604], ["O", 0.1419, 0.022, 0.4785], ["Ga", 0.5889, 0.1683, 0.6725], ["O", 0.8413, 0.0785, 0.8663], ["O", 0.666, 0.5259, 0.8613], ["O", 0.5383, 0.5421, 0.4928], ["O", 0.3086, 0.3735, 0.7252], ["Ga", 0.3787, 0.7063, 0.9236], ["Ga", 0.2895, 0.9529, 0.4973], ["Ga", 0.1251, 0.2521, 0.9223], ["O", 0.13, 0.1571, 0.97], ["O", 0.0919, 0.8851, 0.6155], ["Ga", 0.9197, 0.8701, 0.725], ["O", 0.859, 0.3653, 0.8671], ["O", 0.503, 0.6411, 0.8948], ["O", 0.5102, 0.277, 0.5307], ["Ga", 0.5515, 0.0454, 0.7725], ["O", 0.3202, 0.014, 0.9429], ["O", 0.1088, 0.146, 0.7698], ["O", 0.6561, 0.7888, 0.8443]]}, "structure_after_r2scan": {"lattice_angstrom": [[11.336, 0.0, 0.0], [0.0, 11.336, 0.0], [0.0, 0.0, 32.315]], "sites_fractional": [["Ga", 0.0006, 0.9678, 0.444], ["Ga", 0.271, 0.2865, 0.4423], ["Ga", 0.0133, 0.5318, 0.4401], ["Ga", 0.2254, 0.7189, 0.4329], ["Ga", 0.5226, 0.0275, 0.44], ["Ga", 0.7406, 0.243, 0.4374], ["Ga", 0.4814, 0.4839, 0.4404], ["Ga", 0.7816, 0.7692, 0.4405], ["As", 0.1205, 0.3789, 0.3988], ["As", 0.3759, 0.1347, 0.3983], ["As", 0.1257, 0.871, 0.3928], ["As", 0.3785, 0.6197, 0.394], ["As", 0.6261, 0.3797, 0.3966], ["As", 0.8859, 0.1203, 0.4001], ["As", 0.6282, 0.8754, 0.3996], ["As", 0.8774, 0.6312, 0.3934], ["Ga", 0.0018, 0.2483, 0.3531], ["Ga", 0.2529, 0.0035, 0.3522], ["Ga", 0.0007, 0.7513, 0.3489], ["Ga", 0.2483, 0.4969, 0.3514], ["Ga", 0.5012, 0.2517, 0.3514], ["Ga", 0.7535, 0.0009, 0.3535], ["Ga", 0.5033, 0.7518, 0.3523], ["Ga", 0.7514, 0.503, 0.3512], ["As", 0.125, 0.125, 0.307], ["As", 0.375, 0.375, 0.307], ["As", 0.125, 0.625, 0.307], ["As", 0.375, 0.875, 0.307], ["As", 0.625, 0.125, 0.307], ["As", 0.875, 0.375, 0.307], ["As", 0.625, 0.625, 0.307], ["As", 0.875, 0.875, 0.307], ["Ga", 0.0, 0.0, 0.2631], ["Ga", 0.25, 0.25, 0.2631], ["Ga", 0.0, 0.5, 0.2631], ["Ga", 0.25, 0.75, 0.2631], ["Ga", 0.5, 0.0, 0.2631], ["Ga", 0.75, 0.25, 0.2631], ["Ga", 0.5, 0.5, 0.2631], ["Ga", 0.75, 0.75, 0.2631], ["As", 0.125, 0.375, 0.2193], ["As", 0.375, 0.125, 0.2193], ["As", 0.125, 0.875, 0.2193], ["As", 0.375, 0.625, 0.2193], ["As", 0.625, 0.375, 0.2193], ["As", 0.875, 0.125, 0.2193], ["As", 0.625, 0.875, 0.2193], ["As", 0.875, 0.625, 0.2193], ["Ga", 0.0, 0.25, 0.1754], ["Ga", 0.25, 0.0, 0.1754], ["Ga", 0.0, 0.75, 0.1754], ["Ga", 0.25, 0.5, 0.1754], ["Ga", 0.5, 0.25, 0.1754], ["Ga", 0.75, 0.0, 0.1754], ["Ga", 0.5, 0.75, 0.1754], ["Ga", 0.75, 0.5, 0.1754], ["As", 0.125, 0.125, 0.1316], ["As", 0.375, 0.375, 0.1316], ["As", 0.125, 0.625, 0.1316], ["As", 0.375, 0.875, 0.1316], ["As", 0.625, 0.125, 0.1316], ["As", 0.875, 0.375, 0.1316], ["As", 0.625, 0.625, 0.1316], ["As", 0.875, 0.875, 0.1316], ["Ga", 0.9967, 0.0026, 0.0836], ["Ga", 0.2436, 0.2548, 0.0882], ["Ga", 0.9961, 0.5039, 0.0866], ["Ga", 0.2445, 0.7569, 0.0854], ["Ga", 0.4999, 0.9977, 0.0877], ["Ga", 0.7512, 0.2477, 0.0849], ["Ga", 0.5023, 0.4965, 0.0878], ["Ga", 0.7522, 0.7487, 0.088], ["As", 0.1251, 0.3854, 0.042], ["As", 0.3564, 0.1127, 0.0472], ["As", 0.1199, 0.8781, 0.0367], ["As", 0.3777, 0.6267, 0.0458], ["As", 0.6186, 0.369, 0.0407], ["As", 0.8619, 0.1173, 0.0364], ["As", 0.6297, 0.8739, 0.0444], ["As", 0.8758, 0.6319, 0.0409], ["Ga", 0.013, 0.2384, 0.0033], ["Ga", 0.2269, 0.0247, 0.9921], ["Ga", 0.9757, 0.772, 0.991], ["Ga", 0.2786, 0.4919, 0.9995], ["Ga", 0.4574, 0.2513, 0.0059], ["Ga", 0.7471, 0.9577, 0.9873], ["Ga", 0.5219, 0.7314, 0.0034], ["Ga", 0.7275, 0.5247, 0.0019], ["Ga", 0.8539, 0.6046, 0.5279], ["O", 0.0332, 0.7709, 0.6993], ["Ga", 0.1985, 0.9505, 0.5852], ["O", 0.9661, 0.9465, 0.8255], ["Ga", 0.1509, 0.2845, 0.7504], ["O", 0.0801, 0.0515, 0.5692], ["O", 0.7074, 0.1281, 0.6479], ["Ga", 0.4627, 0.9012, 0.6285], ["Ga", 0.5953, 0.2403, 0.9303], ["O", 0.9408, 0.1878, 0.6246], ["O", 0.5431, 0.4375, 0.5771], ["O", 0.7724, 0.4916, 0.9458], ["Ga", 0.1554, 0.7069, 0.7329], ["Ga", 0.4809, 0.972, 0.9422], ["O", 0.1647, 0.4992, 0.8502], ["O", 0.5495, 0.7625, 0.7192], ["O", 0.3761, 0.3883, 0.4679], ["Ga", 0.7659, 0.2004, 0.8762], ["Ga", 0.9451, 0.1387, 0.7291], ["Ga", 0.5984, 0.2763, 0.5819], ["Ga", 0.6436, 0.8852, 0.699], ["O", 0.6396, 0.9811, 0.9469], ["O", 0.6387, 0.0149, 0.7322], ["Ga", 0.7664, 0.435, 0.8279], ["Ga", 0.8153, 0.0047, 0.8148], ["Ga", 0.6901, 0.0109, 0.6055], ["O", 0.8906, 0.4668, 0.5627], ["O", 0.2433, 0.8362, 0.5475], ["Ga", 0.6184, 0.5338, 0.922], ["O", 0.8924, 0.8639, 0.4676], ["O", 0.2848, 0.0597, 0.5421], ["Ga", 0.0032, 0.4738, 0.7116], ["Ga", 0.097, 0.7529, 0.9043], ["O", 0.465, 0.6325, 0.7965], ["Ga", 0.03, 0.8046, 0.8062], ["O", 0.6821, 0.5449, 0.7774], ["Ga", 0.9821, 0.4855, 0.6107], ["O", 0.3462, 0.3506, 0.9817], ["Ga", 0.7319, 0.114, 0.5103], ["Ga", 0.228, 0.4923, 0.5894], ["O", 0.9429, 0.9876, 0.704], ["Ga", 0.5287, 0.294, 0.8291], ["O", 0.8338, 0.116, 0.7732], ["O", 0.8224, 0.2469, 0.7099], ["O", 0.6425, 0.1245, 0.4608], ["O", 0.1837, 0.981, 0.6951], ["O", 0.1422, 0.8653, 0.7692], ["O", 0.6311, 0.8946, 0.6434], ["Ga", 0.5094, 0.6622, 0.6741], ["O", 0.2287, 0.2721, 0.8069], ["Ga", 0.668, 0.51, 0.6037], ["O", 0.262, 0.7711, 0.8952], ["Ga", 0.9887, 0.0087, 0.879], ["Ga", 0.8472, 0.8936, 0.5274], ["Ga", 0.3761, 0.3972, 0.9247], ["O", 0.612, 0.617, 0.9758], ["Ga", 0.5275, 0.5168, 0.7607], ["Ga", 0.8542, 0.3657, 0.9272], ["O", 0.0344, 0.7109, 0.8536], ["O", 0.4586, 0.8925, 0.7942], ["Ga", 0.3037, 0.0684, 0.6721], ["O", 0.6893, 0.9374, 0.5141], ["Ga", 0.8146, 0.2647, 0.6517], ["O", 0.7853, 0.2752, 0.4922], ["Ga", 0.8233, 0.6252, 0.7706], ["O", 0.1016, 0.5996, 0.5912], ["O", 0.2413, 0.3135, 0.9032], ["Ga", 0.1129, 0.1319, 0.5193], ["O", 0.8885, 0.0533, 0.5162], ["O", 0.7579, 0.232, 0.9349], ["Ga", 0.907, 0.3575, 0.5186], ["Ga", 0.1573, 0.1388, 0.8281], ["O", 0.0377, 0.3962, 0.7592], ["O", 0.0641, 0.6557, 0.7767], ["O", 0.0011, 0.2411, 0.5374], ["Ga", 0.4379, 0.4294, 0.5305], ["O", 0.7808, 0.7922, 0.6965], ["O", 0.4184, 0.3805, 0.8637], ["O", 0.903, 0.6351, 0.6277], ["O", 0.4969, 0.2382, 0.6277], ["O", 0.8679, 0.7863, 0.7779], ["O", 0.5656, 0.241, 0.721], ["O", 0.3147, 0.5472, 0.9446], ["O", 0.3215, 0.1098, 0.7353], ["Ga", 0.0628, 0.909, 0.6705], ["Ga", 0.3522, 0.3063, 0.6226], ["O", 0.2268, 0.2287, 0.4935], ["Ga", 0.1975, 0.0081, 0.752], ["Ga", 0.0805, 0.2607, 0.6452], ["O", 0.6042, 0.2145, 0.8731], ["O", 0.4784, 0.1624, 0.7963], ["Ga", 0.9254, 0.1026, 0.5738], ["O", 0.655, 0.9993, 0.8198], ["Ga", 0.6092, 0.6497, 0.5184], ["Ga", 0.2626, 0.3787, 0.848], ["O", 0.7023, 0.1551, 0.5655], ["O", 0.6561, 0.5953, 0.6535], ["O", 0.7092, 0.6112, 0.5612], ["Ga", 0.4325, 0.7622, 0.7617], ["O", 0.5403, 0.394, 0.9361], ["O", 0.3211, 0.4612, 0.6392], ["Ga", 0.5362, 0.9168, 0.5298], ["O", 0.0924, 0.92, 0.9065], ["O", 0.922, 0.7497, 0.5459], ["Ga", 0.5653, 0.6304, 0.8428], ["O", 0.0692, 0.2184, 0.7016], ["O", 0.4682, 0.3822, 0.7826], ["O", 0.7431, 0.6826, 0.4879], ["O", 0.8873, 0.5357, 0.8135], ["O", 0.8734, 0.8779, 0.9693], ["Ga", 0.3316, 0.7105, 0.5282], ["O", 0.8722, 0.5756, 0.7181], ["O", 0.4425, 0.8036, 0.9606], ["O", 0.0623, 0.1585, 0.8757], ["O", 0.4894, 0.1579, 0.9593], ["O", 0.4337, 0.7421, 0.6349], ["Ga", 0.0479, 0.5619, 0.8227], ["O", 0.1509, 0.5543, 0.7019], ["O", 0.9938, 0.3173, 0.9497], ["O", 0.3089, 0.7857, 0.4762], ["O", 0.3151, 0.3386, 0.567], ["O", 0.24, 0.01, 0.8404], ["O", 0.6938, 0.3035, 0.8023], ["Ga", 0.7122, 0.2222, 0.7516], ["Ga", 0.803, 0.6474, 0.6717], ["Ga", 0.0047, 0.7308, 0.5956], ["O", 0.1265, 0.6243, 0.4608], ["O", 0.2431, 0.2024, 0.6445], ["O", 0.312, 0.721, 0.7289], ["O", 0.4621, 0.0271, 0.6733], ["Ga", 0.5552, 0.8904, 0.8467], ["Ga", 0.3502, 0.2032, 0.5318], ["O", 0.3064, 0.9633, 0.6252], ["Ga", 0.2992, 0.4872, 0.6963], ["O", 0.4942, 0.7572, 0.5321], ["O", 0.8362, 0.961, 0.5865], ["Ga", 0.2747, 0.9386, 0.8896], ["O", 0.533, 0.979, 0.5817], ["O", 0.3239, 0.5581, 0.5465], ["O", 0.458, 0.534, 0.7078], ["O", 0.9208, 0.4954, 0.4867], ["O", 0.1112, 0.3802, 0.607], ["O", 0.4415, 0.9829, 0.4885], ["Ga", 0.4134, 0.2492, 0.751], ["O", 0.451, 0.9392, 0.8855], ["O", 0.053, 0.6868, 0.9518], ["O", 0.7209, 0.3589, 0.6179], ["O", 0.9481, 0.4042, 0.6616], ["O", 0.1268, 0.0049, 0.4809], ["Ga", 0.5653, 0.151, 0.673], ["O", 0.8339, 0.0592, 0.8709], ["O", 0.6565, 0.5046, 0.8628], ["O", 0.5286, 0.5295, 0.4939], ["O", 0.2917, 0.343, 0.7249], ["Ga", 0.3741, 0.6922, 0.9251], ["Ga", 0.2754, 0.9376, 0.4991], ["Ga", 0.1177, 0.2336, 0.9237], ["O", 0.1245, 0.145, 0.9726], ["O", 0.075, 0.8621, 0.6172], ["Ga", 0.9065, 0.8416, 0.7266], ["O", 0.8476, 0.3423, 0.8692], ["O", 0.4977, 0.6262, 0.8963], ["O", 0.4997, 0.2607, 0.5305], ["Ga", 0.5419, 0.0243, 0.7772], ["O", 0.3114, 0.9988, 0.9437], ["O", 0.0912, 0.1251, 0.7728], ["O", 0.6478, 0.7647, 0.844]]}, "definitions": "The barrier for holes is the channel's valence edge less the insulator's, and that for electrons is the insulator's conduction edge less the channel's. By our own rule, the glass's valence edge passes over one filled level for every 20 anions, which in oxides usually puts it 0.2 to 0.7 eV under the highest, and with nitrogen can put it further. Its conduction edge passes over up to as many empty levels that are spread over fewer than ten atoms.", "run_times": ["r²SCAN and HSE06 on the channel's crystal in our DFT code (8 atoms): 46 s on 16 vCPUs (Intel Xeon).", "melt, quench and vibrations of the glass with PET-MAD, 6 runs (125 atoms): 2,142 to 2,286 s each on 4 vCPUs (AMD EPYC).", "r²SCAN relaxation of the glass in our DFT code, 6 runs (125 atoms): 135 to 645 s each on 16 vCPUs (AMD EPYC, Intel Xeon).", "levels of the glass in our DFT code, once with HSE06 and twice with dielectric-dependent PBE0, 6 runs (125 atoms): 434 to 827 s each on 16 vCPUs (AMD EPYC).", "melt and quench of the insulator on the channel with PET-MAD, 10 runs (255 atoms): 990 to 4,998 s each on 16 vCPUs (AMD EPYC).", "r²SCAN relaxation of the stack in our DFT code, 10 runs (255 atoms): 244 to 381 s each on 16 vCPUs (AMD EPYC, Intel Xeon)."]}